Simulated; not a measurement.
{"formula": "InTaO3", "space_group": "C2/m", "property": "dielectric response", "method": {"name": "r²SCAN perturbation theory, at 0 K", "program": "dft", "known_error": "In our tests against measurements, in r²SCAN, electronic permittivities over 5, in transition metals' compounds, were typically 16% too high (12 crystals), and static ones over 40 were from 6 to 130% too high, the largest worst (8, mostly measured at room temperature)."}, "notes": ["The indices and the reflectance, at normal incidence, hold well below the gap and above the vibrations, and the polarisability is by Clausius and Mossotti's relation. A single permittivity is a mean over directions, and the single index and the reflectance follow from the mean electronic permittivity. The principal indices are listed lowest first, and the birefringence is their spread.", "Tensors have x along a and y in the plane of a and b, and a Born tensor is that of the atom at its site's listed position, with a row for each direction of the field. An element's sites are numbered in the structure's order.", "The listed frequencies are harmonic, at Γ and transverse, with each degenerate set given once. Stability away from Γ wasn't calculated.", "The values leave out spin–orbit coupling.", "The remaining notes are on the crystal's structure and ground state.", "The gap of an oxide of Zn, Cd, In or tetravalent Sn in r²SCAN is often half the real one."], "caution": "Some of these results are doubtful; see the notes after them.", "structure": {"cell": {"a": 9.548, "b": 8.367, "c": 8.643, "beta": 100.04}, "sites": [["In", "4g", 0, 0.2198, 0], ["In", "4i", 0.2623, 0, 0.7555], ["Ta", "4h", 0, 0.2975, 0.5], ["Ta", "4i", 0.233, 0, 0.3143], ["O", "4i", 0.125, 0, 0.1135], ["O", "4i", 0.3793, 0, 0.5507], ["O", "8j", 0.1166, 0.1585, 0.41], ["O", "8j", 0.132, 0.3294, 0.7024]], "relaxed_in": "r²SCAN", "starting_structure": "a calculated one from the Open Quantum Materials Database"}, "values": {"static_permittivity": 40.6, "electronic_permittivity": 5.39, "ionic_permittivity": 35.2, "refractive_index": 2.32, "principal_refractive_indices": [2.205, 2.338, 2.417], "birefringence": 0.212, "reflectance_below_the_gap": 0.158, "electronic_polarisability_Å3_per_formula_unit": 12.1, "static_permittivity_tensor": [[28.5, 0, 0.9], [0, 68.9, 0], [0.9, 0, 24.5]], "electronic_permittivity_tensor": [[5.41, 0, 0.49], [0, 5.47, 0], [0.49, 0, 5.29]], "born_charges_e": [{"site": "In1", "mean": 1.93, "tensor": [[1.32, 0, -0.32], [0, 2.77, 0], [0.11, 0, 1.7]]}, {"site": "In2", "mean": 1.83, "tensor": [[1.35, 0, -0.22], [0, 1.72, 0], [-0.65, 0, 2.43]]}, {"site": "Ta1", "mean": 6.55, "tensor": [[7.33, 0, 1.58], [0, 6.34, 0], [-0.33, 0, 5.97]]}, {"site": "Ta2", "mean": 6.97, "tensor": [[7.56, 0, 0.42], [0, 7.29, 0], [0.71, 0, 6.06]]}, {"site": "O1", "mean": -3.0, "tensor": [[-1.97, 0, -1.55], [0, -2.92, 0], [-1.78, 0, -4.11]]}, {"site": "O2", "mean": -2.8, "tensor": [[-2.8, 0, 0.13], [0, -2.72, 0], [1.02, 0, -2.89]]}, {"site": "O3", "mean": -2.86, "tensor": [[-3.27, 1.86, 1.06], [2.1, -3.28, -1.41], [1.14, -1.03, -2.03]]}, {"site": "O4", "mean": -2.88, "tensor": [[-3.13, -1.2, -1.08], [-1.17, -2.96, -0.18], [-0.68, 0.07, -2.55]]}], "infrared_active_frequencies_cm-1": [23, 34, 36, 63, 86, 107, 152, 157, 193, 207, 213, 240, 260, 267, 269, 318, 329, 374, 427, 435, 522, 540, 562, 575, 653, 866, 882], "permittivity_that_each_adds": [16.9, 1.52, 3.6, 0.22, 1.11, 0.7, 0.61, 0.18, 3.03, 0.09, 0.72, 0.05, 1.24, 0.97, 0.02, 1.16, 0.04, 0.1, 0.39, 0.96, 0.4, 0.0, 0.32, 0.42, 0.35, 0.06, 0.09], "other_optical_frequencies_cm-1": [15, 34, 38, 50, 73, 88, 99, 110, 132, 132, 134, 185, 209, 209, 228, 263, 278, 294, 305, 363, 376, 430, 480, 493, 559, 579, 592, 681, 746, 924], "highest_polar_longitudinal_frequency_cm-1": 918}, "ground_state": {"method": "r²SCAN", "program": "dft", "energy_above_hull_meV_per_atom": 79, "magnetic_order": "none"}, "notes_on_the_results": {"notes": ["Of the 35.2 that the ions add to the mean permittivity, 16.9 comes from the vibration at 23 cm⁻¹ (kinetic energy 82% In and 11% Ta), 3.60 from that at 36 cm⁻¹ (87% In) and 3.03 from that at 193 cm⁻¹ (59% O and 39% Ta). The polar vibrations' mean frequency, weighted by what each adds and taken over inverse squares, is 31 cm⁻¹.", "The lowest optical vibration's kinetic energy is 97% In, and the highest one's 99% O.", "The lowest frequency is too near zero to tell whether the crystal would distort, since for such a vibration a real one under 20 cm⁻¹ can't be told from an imaginary one.", "The structure's symmetry forbids piezoelectricity."]}, "run_times": {"this_property": ["r²SCAN DFPT Γ-point phonons, permittivity and Born charges with their ground state (20 atoms, 48 k-points, further k-points of its own for the field's response): 6.2 min on 4 vCPUs (Intel Xeon Platinum 8488C).", "r²SCAN DFPT Γ-point phonons with their ground state (20 atoms, 192 k-points): 7.8 min on 16 vCPUs (Intel Xeon).", "Together these used 2.5 vCPU-hours."]}}